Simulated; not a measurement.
{"material": "amorphous SiO₂/largely crystalline HfO₂ with an oxide layer of 50% Be and 50% Mg", "family": "dipole layers between amorphous silica and largely crystalline hafnia", "design": {"dopant": "Mg", "codopant": "Be", "share": 50}, "added_cations_1e14_per_cm2": {"Be": 3.63, "Mg": 3.63}, "method": "Learned potentials made this structure. NEP89 quenched the two films, and PET-MAD relaxed them, and then, with every mass set to 25 u, melted the middle of the stack at 5000 K, held it at 3200 K for 4.5 ps, cooled it to 1400 K in 9 ps and then to 100 K, and relaxed it. r²SCAN at 500 eV (PAW, Γ point, dipole correction) then relaxed it for up to 12 steps, towards 0.12 eV/Å. Atoms tagged 0 stayed where the potentials put them, and those tagged 2 moved as one body. The undoped stacks' and crystalline oxides' values were calculated beforehand in the DFT code, with the same PAW files. A threshold shift is the vacuum step of a blank, which is the same stack with a layer of HfO₂, less this stack's.", "check_against_measurements": "This method missed its check: for six elements, differences between mean shifts were 0.32 V off, where 0.25 was allowed and predicting no change gives 0.44. That supports a large change's direction, and not its size. The other quantities are unchecked. No measured shift was compared for Be.", "limits": "There is no silicon channel, gate metal or fixed charge, and the layer was put at the interface by hand. The potentials have no explicit long-range electrostatics. PET-MAD's energies favour large dipoles more than r²SCAN's do, so it probably exaggerates differences between layers. The slab's free faces can set its gap. The melt's height is fixed by an assumed volume for each oxide, which the added thickness mostly repeats.", "note": "This is one small glass. Its step scatters from glass to glass by 0.6 to 1.2 V, depending on the layer, so only the mean of many is a prediction. A state's shares are as the DFT code divides it among the atoms, and another division would give other shares.", "zero_of_the_shifts": "The blank only adds HfO₂ to HfO₂, which should shift nothing, yet its vacuum step lies 0.26 ± 0.05 V from that of the stack with no layer, for an unknown cause. So the zero of these shifts is unsure by about that much, and those from the blank were mostly more negative than the measured ones. This layer's mean shift is negative from the blank and positive from the stack with no layer, so the calculation doesn't show which way it moves a threshold.", "threshold_shift_of_all_cells_V": {"mean": -0.134, "standard_error": 0.073, "cells": 125, "mean_from_the_stack_with_no_layer": 0.137}, "r2SCAN": {"vacuum_step_hafnia_less_silica_eV": -0.744, "slab_gap_eV": 4.265, "highest_filled_state_shares": {"O": 0.95, "Si": 0.0, "Hf": 0.05, "Be": 0.0, "Mg": 0.0}, "lowest_empty_state_shares": {"O": 0.38, "Si": 0.01, "Hf": 0.6, "Be": 0.0, "Mg": 0.0}, "threshold_shift_V": -0.952, "largest_force_left_eV_per_angstrom": 0.949, "dopants": {"Be": {"effective_coordination_number": 3.06, "oxygen_bond_angstrom": 1.561, "share_of_its_oxygens_on_Si": 0.58, "share_of_its_oxygens_on_Hf": 0.5}, "Mg": {"effective_coordination_number": 4.65, "oxygen_bond_angstrom": 2.054, "share_of_its_oxygens_on_Si": 0.59, "share_of_its_oxygens_on_Hf": 0.53}}, "Si_O_Si_bridges": 41, "oxygens_on_one_Si": 14, "O_O_bonds": 0}, "structure_from_the_learned_potentials": {"cell_angstrom": [10.5, 10.5, 28.0], "elements": "O O O O O Si Si O O O O O O O Si O O Si O O O Si Si Si Si O O Si O O O Si O Si O O O O O O O Si O O O Si O Si O O Si Si O O Si O Si O O Si Si O O O Si O Si O O Si O Si O O O O Hf Hf O Hf Hf O O O O O O O O Hf O O Hf Hf O Hf O Hf Hf O O O Hf O Hf Hf O Hf O Hf O O O O Hf O Hf Hf O Hf O Hf O Hf O O O O O O O O O O O O O O O Hf Hf Hf O O Be O O Mg O O O O O Be Mg Mg Mg Be Be O", "tags": "0001000011000001111000010111010011111001001001101011111011010011100111102112122122111112222121222111112112221121221212221112111222121122212121121111111111111111", "positions_angstrom": [[8.595, 2.858, 5.417], [7.49, 2.323, 7.728], [4.572, 2.184, 8.012], [5.654, 9.198, 12.535], [8.938, 7.068, 8.669], [7.246, 3.088, 6.318], [4.482, 1.883, 6.423], [7.182, 4.684, 6.601], [7.82, 3.069, 12.082], [5.215, 0.34, 9.519], [0.291, 10.341, 8.082], [3.583, 8.041, 5.965], [9.866, 8.601, 6.376], [5.073, 6.066, 6.53], [10.054, 2.414, 6.02], [0.129, 5.317, 12.078], [5.054, 6.636, 12.057], [5.246, 1.988, 9.479], [3.815, 4.266, 12.769], [5.875, 2.416, 5.738], [7.478, 7.368, 6.567], [3.532, 6.531, 6.569], [8.811, 2.454, 8.65], [5.518, 7.987, 11.381], [6.568, 6.095, 7.104], [8.981, 3.675, 9.705], [2.695, 0.192, 10.325], [2.291, 0.813, 11.78], [2.935, 6.519, 8.09], [3.162, 4.684, 10.26], [10.207, 0.818, 5.682], [3.209, 9.513, 6.553], [4.336, 2.413, 10.734], [10.294, 9.434, 12.042], [3.519, 0.433, 12.781], [0.878, 0.162, 12.202], [8.944, 1.132, 9.552], [2.65, 5.409, 5.756], [6.499, 6.269, 8.725], [6.503, 3.009, 9.872], [4.184, 0.282, 6.178], [2.167, 3.931, 6.297], [0.904, 5.757, 9.542], [8.343, 9.506, 8.194], [10.048, 2.59, 7.63], [7.652, 6.73, 9.739], [2.131, 2.514, 11.819], [9.527, 10.202, 9.092], [7.773, 5.465, 10.784], [0.786, 3.398, 5.593], [3.405, 3.536, 11.382], [4.442, 9.809, 13.523], [9.86, 9.417, 10.457], [4.382, 8.539, 10.343], [0.418, 6.592, 13.075], [2.064, 4.099, 7.931], [3.866, 9.854, 9.549], [5.464, 0.031, 14.57], [1.741, 9.798, 5.958], [7.668, 3.828, 10.684], [8.673, 8.107, 7.4], [3.147, 9.31, 8.155], [0.565, 8.005, 12.284], [3.453, 8.742, 14.202], [8.61, 1.113, 15.775], [3.262, 2.797, 5.892], [2.335, 5.307, 9.002], [7.002, 7.914, 10.651], [8.048, 10.049, 15.721], [8.622, 3.029, 13.514], [9.039, 9.53, 13.06], [0.245, 10.005, 6.492], [3.952, 2.795, 22.516], [5.108, 2.924, 18.821], [4.251, 5.97, 14.669], [1.51, 2.794, 22.577], [9.382, 1.002, 18.489], [2.659, 4.544, 22.151], [9.159, 8.043, 20.562], [2.361, 9.385, 15.839], [0.071, 6.293, 21.052], [9.2, 9.799, 22.512], [4.644, 4.604, 16.818], [4.977, 6.258, 18.769], [2.246, 7.318, 16.184], [5.071, 9.676, 18.93], [0.653, 9.568, 15.172], [9.199, 2.798, 22.515], [6.758, 2.796, 22.569], [2.658, 1.043, 22.15], [6.439, 1.046, 20.751], [10.229, 4.691, 16.456], [7.905, 4.545, 22.144], [3.553, 4.557, 18.513], [1.51, 9.792, 22.575], [0.073, 2.795, 21.046], [9.162, 1.052, 20.559], [1.022, 3.003, 16.74], [3.732, 0.853, 18.202], [2.584, 9.616, 17.996], [2.03, 4.664, 17.229], [10.484, 2.594, 18.791], [2.658, 8.042, 22.152], [7.902, 1.917, 17.03], [0.849, 6.267, 17.323], [5.321, 6.296, 21.042], [6.435, 4.546, 20.752], [7.906, 8.045, 22.144], [7.163, 7.664, 17.785], [6.145, 3.086, 17.057], [3.911, 1.046, 20.565], [7.87, 10.014, 18.508], [6.759, 6.296, 22.568], [3.952, 9.798, 22.522], [9.001, 8.147, 18.481], [3.91, 8.05, 20.565], [3.673, 7.958, 18.532], [7.908, 1.046, 22.142], [1.187, 1.045, 20.761], [0.074, 9.793, 21.046], [10.246, 6.555, 18.952], [8.603, 5.657, 15.55], [2.61, 2.492, 18.087], [5.321, 2.795, 21.043], [7.204, 4.858, 16.938], [7.09, 6.938, 15.246], [2.412, 6.442, 18.768], [1.185, 4.546, 20.765], [1.512, 6.293, 22.583], [3.954, 6.296, 22.519], [10.346, 9.777, 18.855], [6.76, 9.796, 22.57], [1.768, 6.075, 13.821], [10.166, 2.943, 13.483], [9.156, 4.551, 20.56], [3.908, 4.55, 20.562], [9.2, 6.295, 22.524], [8.122, 1.594, 14.283], [1.187, 8.04, 20.763], [6.39, 9.526, 17.298], [5.32, 9.796, 21.046], [5.78, 6.378, 16.602], [2.043, 3.188, 15.074], [6.437, 8.047, 20.753], [4.438, 5.75, 13.108], [10.12, 1.302, 16.384], [3.33, 0.671, 16.099], [9.515, 8.63, 14.942], [5.516, 0.91, 17.136], [5.248, 2.612, 15.352], [9.693, 7.467, 16.655], [4.801, 8.212, 16.799], [8.001, 4.222, 14.38], [4.811, 1.111, 15.594], [7.292, 10.21, 13.68], [3.868, 3.95, 14.972], [1.292, 3.85, 13.393], [0.084, 5.282, 10.612], [2.851, 6.694, 14.802], [9.705, 6.749, 14.132]]}, "structure_after_r2SCAN": {"cell_angstrom": [10.5, 10.5, 28.0], "elements": "O O O O O Si Si O O O O O O O Si O O Si O O O Si Si Si Si O O Si O O O Si O Si O O O O O O O Si O O O Si O Si O O Si Si O O Si O Si O O Si Si O O O Si O Si O O Si O Si O O O O Hf Hf O Hf Hf O O O O O O O O Hf O O Hf Hf O Hf O Hf Hf O O O Hf O Hf Hf O Hf O Hf O O O O Hf O Hf Hf O Hf O Hf O Hf O O O O O O O O O O O O O O O Hf Hf Hf O O Be O O Mg O O O O O Be Mg Mg Mg Be Be O", "tags": "0001000011000001111000010111010011111001001001101011111011010011100111102112122122111112222121222111112112221121221212221112111222121122212121121111111111111111", "positions_angstrom": [[8.595, 2.858, 5.417], [7.49, 2.323, 7.728], [4.572, 2.184, 8.012], [5.679, 9.247, 12.519], [8.938, 7.068, 8.669], [7.246, 3.088, 6.318], [4.482, 1.883, 6.423], [7.182, 4.684, 6.601], [7.38, 3.22, 12.023], [5.225, 0.398, 9.537], [0.291, 10.341, 8.082], [3.583, 8.041, 5.965], [9.866, 8.601, 6.376], [5.073, 6.066, 6.53], [10.054, 2.414, 6.02], [0.612, 5.374, 12.306], [5.105, 6.691, 11.99], [5.213, 2.055, 9.485], [3.848, 4.412, 12.776], [5.875, 2.416, 5.738], [7.478, 7.368, 6.567], [3.532, 6.531, 6.569], [8.811, 2.454, 8.65], [5.544, 8.056, 11.34], [6.568, 6.095, 7.104], [8.856, 3.665, 9.695], [2.697, 0.278, 10.236], [2.311, 0.854, 11.702], [2.935, 6.519, 8.09], [3.186, 4.683, 10.241], [10.207, 0.818, 5.682], [3.209, 9.513, 6.553], [4.385, 2.444, 10.816], [10.336, 9.474, 11.986], [3.513, 0.425, 12.704], [0.9, 0.217, 12.127], [8.947, 1.129, 9.55], [2.65, 5.409, 5.756], [6.499, 6.269, 8.725], [6.353, 3.227, 9.701], [4.184, 0.282, 6.178], [2.167, 3.931, 6.297], [0.922, 5.786, 9.576], [8.343, 9.506, 8.194], [10.048, 2.59, 7.63], [7.652, 6.777, 9.723], [2.19, 2.545, 11.8], [9.527, 10.202, 9.092], [7.775, 5.546, 10.786], [0.786, 3.398, 5.593], [3.465, 3.609, 11.428], [4.482, 9.897, 13.487], [9.883, 9.394, 10.421], [4.375, 8.609, 10.346], [0.682, 6.784, 13.191], [2.064, 4.099, 7.931], [3.879, 9.907, 9.521], [5.477, 0.22, 14.464], [1.741, 9.798, 5.958], [7.525, 3.935, 10.591], [8.673, 8.107, 7.4], [3.147, 9.31, 8.155], [0.658, 8.066, 12.187], [3.504, 8.871, 14.267], [8.63, 1.292, 15.6], [3.262, 2.797, 5.892], [2.335, 5.307, 9.002], [7.008, 8.004, 10.583], [8.08, 10.222, 15.591], [8.537, 3.048, 13.172], [9.058, 9.576, 12.973], [0.245, 10.005, 6.492], [3.95, 3.012, 22.315], [5.128, 3.087, 18.636], [4.438, 6.263, 14.638], [1.508, 3.012, 22.375], [9.354, 1.193, 18.309], [2.658, 4.761, 21.95], [9.158, 8.261, 20.361], [2.288, 9.735, 15.816], [0.069, 6.51, 20.851], [9.199, 10.016, 22.311], [4.736, 4.826, 16.692], [5.001, 6.516, 18.57], [2.472, 7.744, 16.387], [5.076, 9.899, 18.741], [0.613, 9.74, 15.046], [9.198, 3.015, 22.314], [6.757, 3.013, 22.368], [2.657, 1.261, 21.949], [6.438, 1.264, 20.55], [10.273, 4.904, 16.463], [7.904, 4.763, 21.942], [3.578, 4.793, 18.32], [1.508, 10.009, 22.374], [0.071, 3.013, 20.845], [9.16, 1.269, 20.357], [1.003, 3.252, 16.693], [3.786, 1.145, 18.105], [2.618, 9.952, 17.924], [2.204, 4.927, 16.809], [10.472, 2.795, 18.591], [2.657, 8.26, 21.951], [7.899, 2.092, 16.839], [0.959, 6.496, 17.167], [5.319, 6.513, 20.841], [6.433, 4.764, 20.551], [7.904, 8.262, 21.943], [7.241, 7.872, 17.594], [6.127, 3.27, 16.845], [3.91, 1.264, 20.363], [7.884, 10.215, 18.391], [6.757, 6.514, 22.367], [3.95, 10.016, 22.321], [9.058, 8.349, 18.293], [3.909, 8.267, 20.364], [3.665, 8.159, 18.284], [7.907, 1.264, 21.941], [1.186, 1.262, 20.559], [0.073, 10.011, 20.844], [10.302, 6.758, 18.767], [8.715, 5.776, 15.416], [2.622, 2.798, 17.978], [5.32, 3.013, 20.842], [7.264, 4.992, 16.684], [7.256, 7.114, 15.067], [2.438, 6.56, 18.664], [1.184, 4.764, 20.564], [1.51, 6.51, 22.382], [3.953, 6.513, 22.318], [10.371, 10.002, 18.625], [6.758, 10.014, 22.369], [1.986, 6.655, 14.077], [9.92, 2.739, 12.474], [9.155, 4.769, 20.358], [3.906, 4.767, 20.361], [9.199, 6.512, 22.322], [8.103, 1.713, 14.107], [1.186, 8.257, 20.562], [6.414, 9.752, 17.163], [5.319, 10.014, 20.845], [5.886, 6.585, 16.406], [1.779, 3.288, 14.861], [6.435, 8.264, 20.552], [4.52, 5.868, 13.101], [10.139, 1.542, 16.172], [3.287, 0.976, 15.948], [9.491, 8.746, 14.831], [5.512, 1.13, 16.94], [5.123, 2.862, 15.186], [9.794, 7.645, 16.502], [4.926, 8.432, 16.621], [8.456, 4.276, 14.194], [4.776, 1.347, 15.438], [7.316, 10.301, 13.575], [3.609, 4.23, 14.968], [0.995, 3.498, 13.15], [0.411, 5.514, 10.866], [3.206, 7.298, 14.764], [9.826, 6.872, 14.042]]}, "run_times": ["melt and quench of 2 cells with the learned potential PET-MAD, 64 runs (160 atoms): 2,148 to 7,943 s each on 4 vCPUs (AMD EPYC, Intel Xeon).", "r²SCAN relaxation, 126 runs (160 atoms): 101 to 791 s each on 16 vCPUs (AMD EPYC, Intel Xeon).", "HSE06 single point, 4 runs (160 atoms): 426 to 880 s each on 16 vCPUs (AMD EPYC, Intel Xeon)."]}